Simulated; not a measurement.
{"formula": "Cu2TiIn", "space_group": "Fm-3m", "property": "Bader charges", "method": {"name": "r²SCAN, with Bader's analysis of the density", "program": "our DFT code", "known_error": "In our tests on over 100 crystals, our DFT code's and VASP's mean charges of an element differed by 0.01 e in the median, and by about 0.3 e at most, in perchlorates, where our DFT code's match a calculation with all the electrons."}, "notes": ["A Bader charge is not an oxidation state: in a salt it's usually smaller, and in an alloy it also counts how the atoms share the space.", "Our own script averages the atoms' charges, and gives any maximum of the density on a bond between two like atoms of a non-metal or metalloid to those atoms.", "Electrons between the atoms, as in an electride, count as an atom's unless the density has a maximum there."], "structure": {"cell": {"a": 6.198}, "sites": [["Cu", "8c", 0.25, 0.25, 0.25], ["Ti", "4a", 0, 0, 0], ["In", "4b", 0.5, 0.5, 0.5]], "relaxed_in": "r²SCAN", "starting_structure": "a measured one from the Crystallography Open Database"}, "values": {"mean_charges_e": {"Cu": -0.65, "Ti": 1.31, "In": -0.01}, "mean_basin_volumes_Å3": {"Cu": 15.3, "Ti": 11.0, "In": 18.0}}, "ground_state": {"method": "r²SCAN", "program": "our DFT code", "energy_above_hull_meV_per_atom": 3, "magnetic_order": "none"}, "run_times": {"this_property": ["Our DFT code, r²SCAN single point with Bader charges (4 atoms, 15×15×15 k-mesh): 6 s on 4 vCPUs (AMD EPYC)."]}}